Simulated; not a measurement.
{"formula": "SnO2", "space_group": "Pbcn", "property": "point defect", "of": {"defect": "S on O's site"}, "method": {"name": "r²SCAN supercell at one k-point, searched from several starting structures in PBEsol, relaxed in VASP, given its energies by single points in our DFT code, corrected for its size, and set against HSE06's band edges", "program": "VASP 6.6.1 for the supercells' structures, with our DFT code for their energies, our DFT code for the band edges and the permittivity, and pydefect 0.10.1 for the correction", "known_error": "This sort of defect wasn't checked systematically, but donors' levels deeper than 0.1 eV were 0.4 eV from measured ones on average, and anion vacancies' 0.6 eV; formation energies were 0.5 eV off for Schottky and Frenkel pairs, nearly all in halides, and a like calculation of neutral oxygen vacancies was 0.8 eV off. All those tests but the oxygen vacancies' had VASP's energies for the supercells, and not our DFT code's. The cells weren't relaxed again in our DFT code, which would usually change the energies only slightly. A capture's relaxation and emission peak are more sensitive to that."}, "notes": ["Charges from +4 to −2 were calculated, in a supercell of 96 atoms whose images lie 11.1 Å apart. There, at one mean-value k-point, away from Γ, VASP relaxed 23 defect structures with PBEsol, and then, with r²SCAN, the best at each charge that the defect held. A relaxation stops, often at its first step in the second functional, once it is predicted to gain under 4 meV more in the first or 8 meV in the second, and that gain is counted. One that runs out of steps may have up to 50 meV left. The size correction (after Kumagai and Oba) uses a static permittivity of 11.4 to 12.0 by axis.", "The remaining notes are on the crystal's structure and ground state.", "The gap of an oxide of Zn, Cd, In or tetravalent Sn in r²SCAN is often half the real one."], "values": {"host_band_gap_eV": 3.13, "stable_charges": [4, 2, 0], "further_charges_may_be_stable": true, "transition_levels": [{"charges": "+4/+2", "above_valence_band_eV": null, "below_conduction_band_eV": null}, {"charges": "+2/0", "above_valence_band_eV": 1.96, "below_conduction_band_eV": 1.17}], "formation_energy_with_fermi_level_at_valence_band_top_eV": {"+4": null, "+3": -2.26, "+2": -1.73, "+1": 0.4, "0": 2.19}, "formation_energy_with_fermi_level_in_mid_gap_eV": null, "growth_for_these_energies": {"favours_the_defect": "most", "chemical_potentials_from_elements_at_0_K_eV": {"S": -0.49, "O": -2.54}, "in_equilibrium_with": ["solid SnS₂ from the Materials Project"]}, "capture_of_a_carrier": {"charge_before": 0, "captures": "hole", "zero_phonon_line_eV": 1.79, "relaxation_energy_eV": null, "mean_phonon_energy_meV": null, "huang_rhys_factor": null, "classical_barrier_to_nonradiative_capture_eV": null, "emission_peak_if_radiative_eV": null, "emission_width_at_300_K_eV": null}}, "structure": {"cell": {"a": 4.731, "b": 5.745, "c": 5.239}, "sites": [["Sn", "4c", 0, 0.1651, 0.25], ["O", "8d", 0.2298, 0.1077, 0.5789]], "relaxed_in": "r²SCAN", "starting_structure": "a calculated one from the Open Quantum Materials Database"}, "ground_state": {"method": "r²SCAN", "program": "our DFT code", "energy_above_hull_meV_per_atom": 17, "magnetic_order": "none"}, "notes_on_the_results": {"notes": ["Aligned by the mean electrostatic potential, HSE06's valence-band top lies 0.89 eV below r²SCAN's, and its conduction-band bottom 0.14 eV above r²SCAN's, whose gap is 2.10 eV with the supercell's settings. These values leave out spin–orbit coupling, which hardly changes the ground state's gap. Unless it is said below, a deep level stays put while those edges move, so its depth changes by that edge's shift.", "The formation energies and levels are from single points in our DFT code with r²SCAN, at the same k-point, on the structures that VASP relaxed: the perfect cell's and the defect's at charges of +4, +3, +2, +1 and 0. The elements' energies are our DFT code's too, as the chemical potentials are. The structures, the spins, the orbitals that decide which states count and the relaxation that follows a capture are VASP's. So are r²SCAN's own gap and band edges above, and the energy by which the perfect crystal traps a carrier, which therefore compares only roughly with the energies here.", "The level (+2/0) takes more than one electron at once (negative U), and there the charge +1 lies 0.17 eV higher.", "At a charge of 0, it has 3 Sn at 2.30 to 2.37 Å and 1 O at 2.76 Å, where O had 3 Sn at 2.04 to 2.11 Å, and lies 0.4 Å off the site. At a charge of +2, it has 1 O at 1.69 Å, where O had 3 Sn at 2.04 to 2.11 Å (of which 3 Sn are now 2.37 to 2.55 Å away), and lies 0.7 Å off the site. At a charge of +4, it has 2 O at 1.58 Å, where O had 3 Sn at 2.04 to 2.11 Å (of which 3 Sn are now 2.40 to 3.66 Å away), and lies 1.5 Å off the site, and one Sn atom has moved 1.2 Å away from the defect's site.", "At a charge of 0 the defect can capture a hole from the valence-band top, which frees 1.79 eV. The energy that the atoms then give to phonons is uncertain, since before they move the captured carrier may lie partly in a band, so it isn't given, and nor is what follows from it. Any error in HSE06's gap passes into these energies. This capture is at the level (+1/0), 1.79 eV above the valence-band top and 1.34 eV below the conduction-band bottom. That isn't among the levels above, since the state at a charge of +1 misses being stable by 0.17 eV where it comes nearest. In that state, with one unpaired electron and 81% of the atoms' spin on one S and one O, it has 3 Sn at 2.33 to 2.44 Å and 3 O at 2.39 to 2.84 Å, where O had 3 Sn at 2.04 to 2.11 Å and 2 O at 2.89 Å, and lies 0.5 Å off the site. The hole is taken from its band's edge, though by this method it first traps itself in this crystal, by 0.66 eV, which would lower the zero-phonon line by as much.", "O₂ is taken as no richer than at 1000 K and 1 bar, and all else is at 0 K. With the Fermi level near enough to the valence-band top its energy is below zero, so it would form until it had pushed the Fermi level back.", "The size correction reaches 2.8 eV, so the energy at a charge of +4 and +3 is less sure. No charge more positive than +4 was calculated, though it may reach one, so a level may be missing, and the formation energy too high. An electron that might trap itself beside it wasn't sought. Only the nearest neighbours are listed, so longer bonds may be left out. HSE06 often makes so wide a gap too narrow, by a few tenths of an eV or, in the widest, by over 2 eV, so levels may lie further from one edge or both than is given, and one just inside the true gap may be missed. The edges' error also passes into the formation energies of charged states, and of those with a shallow or localised carrier.", "With two or more holes, this defect may have a lower structure than the search found, since the atoms around it can then bond or move in more ways than were tried. So the values that this is likeliest to change aren't given, and the others are for the structures that were found.", "The remaining notes are on the crystal's structure and ground state.", "The crystal lies 17 meV per atom above another structure of this formula, one from the Materials Project in space group P4_2/mnm."]}, "run_times": {"this_property": ["Our DFT code, r²SCAN single point, 7 runs: from 7 s (12 atoms, 72 k-points) to 2.5 min (96 atoms, 1 k-point, spin-polarised, charged cell) on 4 vCPUs (Intel Xeon), summing to 7.7 min.", "Our DFT code, HSE06 single point with band energies (12 atoms, 64 k-points, bands at 2 k-points): 21 s on 16 vCPUs (Intel Xeon 6975P-C).", "Our DFT code, r²SCAN single point with band energies (12 atoms, 128 k-points, bands at 4 k-points): 5 s on 4 vCPUs (AMD EPYC).", "Our DFT code, r²SCAN DFPT Γ-point phonons, permittivity and Born charges with their ground state (12 atoms, 120 k-points, further k-points of its own for the field's response): 2.6 min on 4 vCPUs (Intel Xeon 6975P-C).", "pydefect, finite-size charge corrections, 26 runs: 2 to 4 s each on 4 vCPUs (Intel Xeon), summing to 67 s.", "Its runs, timed or not, include those on the perfect crystal, and any on an element, but not those behind its hull of competing phases."]}}